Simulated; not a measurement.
{"formula": "Sn2AsS", "space_group": "R-3m", "property": "plasma frequency and Fermi velocity", "method": {"name": "r²SCAN", "program": "The DFT code and BoltzTraP2 26.3.1", "known_error": "In our tests on 28 metals, its plasma frequencies missed the measured ones by 13% in the median and were mostly too high, most of all in the magnets Fe and FeSn, at 1.7 and 2.6 times the measured."}, "notes": ["BoltzTraP2 interpolated the bands from 663 irreducible k-points. The sums over the Fermi surface are at 300 K, without spin–orbit coupling. The plasma frequency is Drude's, unscreened. All electrons are taken to have one mean free path λ, which isn't calculated. Correlations that make electrons heavier are left out."], "values": {"plasma_frequency_eV": 5.67, "rms_fermi_velocity_1e5_m_per_s": 7.64, "resistivity_times_mean_free_path_1e-16_ohm_m2": 12.9, "lowest_plasma_frequency_eV": 5.63, "highest_plasma_frequency_eV": 5.68, "resistivity_times_mean_free_path_along_best_axis_1e-16_ohm_m2": 12.8, "resistivity_times_mean_free_path_along_worst_axis_1e-16_ohm_m2": 13.2}, "structure": {"cell": {"a": 4.082, "c": 19.857}, "sites": [["Sn", "6c", 0, 0, 0.2517], ["As", "3a", 0, 0, 0], ["S", "3b", 0, 0, 0.5]], "relaxed_in": "r²SCAN", "starting_structure": "a calculated one from the Alexandria database"}, "ground_state": {"method": "r²SCAN", "program": "dft", "energy_above_hull_meV_per_atom": 106, "magnetic_order": "none"}, "notes_on_the_results": {"notes": ["The plasma frequency is 5.68 eV in the ab plane and 5.63 along c, with a root mean square of 5.67. On their own k-mesh, these sums have 0.50 states per eV and atom at the Fermi level.", "The resistivity times λ is 12.8 × 10⁻¹⁶ Ω m² in the ab plane and 13.2 along c, with a harmonic mean of 12.9."]}, "run_times": {"this_property": ["r²SCAN single point with band energies, 4 runs (4 atoms, 500 k-points): from 9 s (bands at 98 k-points) to 20 s (bands at 320 k-points) on 4 vCPUs (Intel Xeon), summing to 51 s.", "r²SCAN single point with band energies (4 atoms, 500 k-points, bands at 663 k-points): 12 s on 16 vCPUs (Intel Xeon).", "BoltzTraP2, band interpolation and Boltzmann transport, 3 runs (4 atoms, 2 bands): from 7 s (213 irreducible k-points) to 10 s (98 irreducible k-points) on 4 vCPUs (AMD EPYC), summing to 25 s.", "Together these used 8.3 vCPU-minutes."]}}